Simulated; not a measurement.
{"formula": "Sr3CaSn4O12", "space_group": "Pm", "property": "Seebeck coefficient against doping and temperature", "of": {"carriers": "holes"}, "method": {"name": "Boltzmann equation at a constant relaxation time, on r²SCAN's bands with spin–orbit coupling", "program": "The DFT code and BoltzTraP2 26.3.1", "known_error": "In our only tests with gaps over 1 eV in r²SCAN, on three oxides and TiCoSb, whose gaps reach 2.2 eV, it fell short of all 14 measured coefficients, typically by a third. Our checks add no k-points between the lines that a note describes, so a value can occasionally be off by several times what they show, above all where many bands cross near an edge, as in a supercell."}, "notes": ["Each mass is that of one parabolic band with as many holes and the same conductivity or Seebeck coefficient.", "The values without an axis are for grains of all orientations side by side. In so low a symmetry the axes are the conductivity's principal ones, which are found anew at each doping and temperature.", "While one sign of carrier conducts, the coefficient depends on how the relaxation time changes with energy, and not on its length. The second set of values has scattering in proportion to the density of states, which in doped crystals missed measurements by more, nearly always falling short, and sometimes had the wrong sign.", "Doping only moves the Fermi level in the static crystal's bands, which is crude at 10²¹ per cm³. Phonon drag and polarons are left out, and whether the crystal can be so doped or so heated isn't calculated.", "The remaining notes are on the crystal's structure and ground state.", "The gap in r²SCAN is typically 20 to 30% too narrow, by our tests."], "caution": "Some of these results are doubtful; see the notes after them.", "structure": {"cell": {"a": 5.672, "b": 8.047, "c": 5.721, "beta": 89.93}, "sites": [["Sr", "1a", 0, 0, 0], ["Sr", "1a", 0.4836, 0, 0.4932], ["Sr", "1b", 0.4975, 0.5, 0.5594], ["Ca", "1b", 0.9841, 0.5, 0.0738], ["Sn", "2c", 0.4922, 0.2523, 0.0279], ["Sn", "2c", 0.993, 0.2517, 0.5307], ["O", "1a", 0.5627, 0, 0.0372], ["O", "1a", 0.9206, 0, 0.5507], ["O", "1b", 0.0632, 0.5, 0.4916], ["O", "1b", 0.4007, 0.5, 0.0158], ["O", "2c", 0.2069, 0.2113, 0.244], ["O", "2c", 0.2836, 0.2151, 0.7393], ["O", "2c", 0.708, 0.288, 0.3127], ["O", "2c", 0.787, 0.299, 0.8224]], "relaxed_in": "r²SCAN", "starting_structure": "a calculated one from the Materials Project"}, "values": {"net_doping_per_cm3": [1e+18, 1e+19, 1e+20, 1e+21], "seebeck_coefficient_microvolt_per_K": {"300 K": [677, 479, 286, 124], "600 K": [773, 575, 378, 188], "900 K": [824, 625, 427, 232]}, "seebeck_coefficient_with_scattering_by_density_of_states_microvolt_per_K": {"300 K": [598, 400, 211, 59], "600 K": [699, 500, 304, 119], "900 K": [757, 558, 360, 167]}, "seebeck_coefficient_by_axis_microvolt_per_K": {"best conducting": {"300 K": [673, 475, 283, 123], "600 K": [771, 572, 375, 186], "900 K": [818, 619, 421, 226]}, "second": {"300 K": [668, 470, 278, 118], "600 K": [769, 571, 374, 187], "900 K": [825, 627, 429, 236]}, "third": {"300 K": [696, 498, 304, 132], "600 K": [783, 584, 387, 194], "900 K": [829, 631, 433, 237]}}, "conductivity_over_relaxation_time_1e18_per_ohm_m_s": {"300 K": [0.011, 0.11, 1.1, 10], "600 K": [0.0083, 0.083, 0.82, 7.4], "900 K": [0.0059, 0.058, 0.58, 5.3]}, "conductivity_over_relaxation_time_by_axis_1e18_per_ohm_m_s": {"best conducting": {"300 K": [0.013, 0.13, 1.3, 12], "600 K": [0.0099, 0.099, 0.98, 8.8], "900 K": [0.0068, 0.068, 0.68, 6.2]}, "second": {"300 K": [0.012, 0.12, 1.1, 9.8], "600 K": [0.0082, 0.082, 0.81, 7.2], "900 K": [0.0058, 0.058, 0.57, 5.2]}, "third": {"300 K": [0.008, 0.08, 0.82, 8.5], "600 K": [0.0068, 0.068, 0.68, 6.3], "900 K": [0.005, 0.05, 0.49, 4.6]}}, "fermi_level_below_the_valence_band_top_eV": {"300 K": [-0.13, -0.07, -0.01, 0.08], "600 K": [-0.34, -0.22, -0.1, 0.04], "900 K": [-0.57, -0.39, -0.22, -0.03]}, "conductivity_mass_in_electron_masses": {"300 K": [2.6, 2.6, 2.6, 2.8], "600 K": [3.4, 3.4, 3.4, 3.8], "900 K": [4.8, 4.8, 4.9, 5.3]}, "seebeck_mass_in_electron_masses": {"300 K": [4.1, 4.2, 4.2, 4.7], "600 K": [4.4, 4.4, 4.4, 4.3], "900 K": [4.3, 4.3, 4.3, 4.2]}, "highest_power_factor_over_relaxation_time_1e10_W_per_m_K2_s": {"300 K": 15, "600 K": 26, "900 K": 29}, "doping_at_that_power_factor_per_cm3": {"300 K": 9e+20, "600 K": 1e+21, "900 K": 1e+21}, "seebeck_coefficient_at_that_power_factor_microvolt_per_K": {"300 K": 131, "600 K": 188, "900 K": 232}, "gap_of_these_bands_eV": 2.77}, "ground_state": {"method": "r²SCAN", "program": "dft", "energy_above_hull_meV_per_atom": 8, "magnetic_order": "none"}, "notes_on_the_results": {"notes": ["The bands have a gap of 2.77 eV, against a gap of 2.76 eV without spin–orbit coupling.", "Within 0.3 eV of their top, the valence bands have maxima at the zone-boundary point k = (0.5, 0, 0.5) (one valley), at the zone-boundary point k = (0.5, 0, 0.5) (one valley, 0.02 eV lower), at Γ (one valley, 0.07 eV lower), at the zone-boundary point k = (0, 0.5, 0) (one valley, 0.18 eV lower) and further off at other points. Here k is in the reciprocal axes of the conventional cell. Valleys with a barrier of under 15 meV between them count as one. Where two bands cross, the interpolation can make the crossing look like a valley.", "The sums count the calculated bands' states within 1.2 eV of the band edges, with BoltzTraP2's limit on the Fermi function's argument (fd._FD_XMAX) set to 60. For the second set, our script finds the mean squared velocity at each energy in bins of 0.005 meV, on up to eight randomly shifted k-meshes.", "BoltzTraP2 interpolated the bands from 590 k-points that symmetry leaves distinct, and misses further points near the edges by about 1 meV. The crystal's lattice planes lie up to 8.0 Å apart, so each k-point near a band edge was put on a line of 12 across the zone, at right angles to those planes. As a check, the sums were repeated with lines of half as many, and with a Fourier series that is smoother from one line to the next, each time with other random shifts. That changes the given tables of Seebeck coefficients and conductivities by 3% or less, with a coefficient's size taken as at least 86 μV/K and at most 500.", "The highest power factor is sought among the dopings of 10¹⁷ to 10²¹ per cm³ that give the coefficient the carriers' own sign, and leave the Fermi level within 0.5 eV of the gap. At 600 and 900 K it is still rising at one of those limits."]}, "run_times": {"this_property": ["r²SCAN+SOC single point with band energies, 3 runs (20 atoms, 36 k-points): from 43 s (bands at 52 k-points) to 88 s (bands at 130 k-points) on 16 vCPUs, summing to 3.2 min.", "r²SCAN+SOC single point with band energies, 2 runs (20 atoms, 36 k-points, bands at 202 k-points): 2.5 to 6.3 min each on 16 vCPUs (Intel Xeon).", "BoltzTraP2, band interpolation and Boltzmann transport, 3 runs (20 atoms, 38 bands): from 49 s to 57 s (both of those: 590 irreducible k-points) on 4 vCPUs (AMD EPYC), summing to 2.6 min.", "BoltzTraP2, band interpolation and search for valleys (20 atoms, 38 bands, 192 irreducible k-points): 3 s on 4 vCPUs (AMD EPYC).", "Together these used 3.4 vCPU-hours."]}}